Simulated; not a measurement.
{"formula": "KGaF4", "space_group": "Pnma", "property": "spin–orbit splittings at the band edges", "method": {"name": "r²SCAN with spin–orbit coupling", "program": "dft", "known_error": "In our tests on 11 semiconductors with no atom heavier than tellurium, r²SCAN's split-off energies were typically 5% under the measured ones (in Carrier and Wei, arXiv:cond-mat/0403409), while its gaps are usually too narrow, and its spin splittings have had only one test against measurement (Sakano et al., arXiv:1205.3005)."}, "notes": ["The bands, and so the gap, were made self-consistent with spin–orbit coupling, with no atom moved.", "The crystal has an inversion, which with time reversal keeps every level twofold, so no band's spins are split.", "Coordinates of k are in the reciprocal axes of the conventional cell.", "The remaining notes are on the crystal's structure and ground state.", "The gap of a halide in r²SCAN is typically 25 to 35% too narrow, by our tests."], "values": {"r²SCAN_gap_without_the_coupling_eV": 6.53, "r²SCAN_gap_with_the_coupling_eV": 6.53, "valence_top_at": "zone-boundary point k = (0.5, 0, 0)", "conduction_bottom_at": "Γ", "valence_spin_splitting_meV": 0, "valence_spin_splitting_coefficient_α_eV_Å": 0, "conduction_spin_splitting_meV": 0, "conduction_spin_splitting_coefficient_α_eV_Å": 0}, "structure": {"cell": {"a": 12.185, "b": 7.47, "c": 7.631}, "sites": [["K", "4c", 0.0133, 0.25, 0.1244], ["K", "4c", 0.0289, 0.25, 0.6259], ["Ga", "8d", 0.248, 0.5009, 0.3751], ["F", "4c", 0.2811, 0.25, 0.3348], ["F", "4c", 0.2867, 0.25, 0.9158], ["F", "8d", 0.1003, 0.0432, 0.3641], ["F", "8d", 0.1046, 0.0462, 0.8865], ["F", "8d", 0.2448, 0.0451, 0.6251]], "relaxed_in": "r²SCAN", "starting_structure": "a measured one from the Crystallography Open Database"}, "ground_state": {"method": "r²SCAN", "program": "dft", "energy_above_hull_meV_per_atom": 0, "magnetic_order": "none"}, "notes_on_the_results": {"notes": ["Without the coupling, neither edge is a threefold level that lies clear of the other bands, so no split-off energy is given."]}, "run_times": {"this_property": ["r²SCAN+SOC single point with band energies (48 atoms, 18 k-points, with a search for the band edges over many further k-points): 82 s on 16 vCPUs (Intel Xeon)."]}}